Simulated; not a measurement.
{"formula": "Am2O2(SO4)", "space_group": "C2/c", "property": "band gap", "method": {"name": "HSE06, without phonons or spin–orbit coupling", "program": "our DFT code", "known_error": "We have no test on such magnets, and in our tests on four magnetic dioxides of actinides HSE06 missed the measured gap by 0.3 eV on average."}, "notes": ["With americium this gap may depend on the code: in our one test, of its diiodide, VASP's was 0.4 eV narrower than our DFT code's.", "HSE06 with spin–orbit coupling isn't set up here for magnets.", "Spin–orbit coupling, which is left out, splits a partly filled f shell, and may change this gap markedly.", "Coordinates of k are in the reciprocal axes of the conventional cell.", "The remaining notes are on the crystal's structure and ground state.", "Rough estimates, from structures that learned potentials relaxed, put some other structures of this formula higher, and DFT didn't calculate them.", "Nearly all the compounds of Am from which the hull is built are copies of like elements' compounds, so a missing competing phase is likelier than usual.", "A partly filled 5f shell has several states in r²SCAN, and a calculation can end in one that is up to 0.1 eV per atom above the lowest, with another gap and another ranking of the magnetic orders. In our tests against measurement, r²SCAN bound trivalent americium too weakly, by about 0.8 eV for each Am atom, and tetravalent by 0.4. So it can make americium divalent where it really isn't.", "The ground state's moments on americium are the spins alone, without the orbital moments that spin–orbit coupling brings. In trivalent americium, the usual kind, the orbital moment cancels the spin, so americium may really have no moment.", "r²SCAN can give a metal moments that are too large, or that the real one lacks, and can choose the wrong order."], "caution": "The crystal's structure or ground state is in some doubt; see the notes after the results.", "structure": {"cell": {"a": 14.134, "b": 4.199, "c": 8.172, "beta": 107.08}, "sites": [["Am", "8f", 0.1678, 0.0082, 0.0838], ["S", "4e", 0, 0.4473, 0.25], ["O", "8f", 0.001, 0.2391, 0.3976], ["O", "8f", 0.0903, 0.3557, 0.7941], ["O", "8f", 0.2467, 0.4845, 0.6234]], "relaxed_in": "r²SCAN", "starting_structure": "a guess, made by putting other elements into another crystal's structure, with its cell estimated from like compounds, by learned potentials and a fit to DFT's volumes"}, "values": {"band_gap_eV": 2.52, "gap_type": "direct", "valence_top_at": "zone-boundary point k = (1, 0, 0)", "conduction_bottom_at": "zone-boundary point k = (1, 0, 0)", "least_direct_gap_eV": 2.52, "band_gap_with_spin_orbit_eV": null}, "ground_state": {"method": "r²SCAN", "program": "our DFT code", "energy_above_hull_meV_per_atom": 0, "band_gap_eV": 0.0, "band_gap_with_spin_orbit_eV": 0.0, "magnetic_order": "ferromagnetic", "kind_of_order_is_decided_in_this_method": false}, "notes_on_the_results": {"notes": ["Both edges belong to the majority spin.", "The valence bands are as high at Γ, to within 0.01 eV.", "The structure was relaxed as a metal's, since r²SCAN leaves it no gap.", "The remaining notes are on the crystal's structure and ground state.", "The magnetic order is undecided, since the lowest states are too close to rank with confidence.", "r²SCAN puts the filled 5f levels of americium too high and the empty ones too low, which can close a gap, and then makes its magnetic order unreliable. Such salts are usually insulators, so the real crystal may well have a gap.", "Spin–orbit coupling takes the ground state's density of states at the Fermi level from 0.12 to 0.21 per eV per atom."]}, "run_times": {"this_property": ["Our DFT code, HSE06 single point with band energies, 2 runs (18 atoms, 80 k-points, bands at 7 k-points, spin-polarised): 9.2 to 17 min each on 16 vCPUs.", "Our DFT code, PBEsol+U single point, 2 runs (18 atoms, 12 k-points, spin-polarised): 15 to 26 s each on 4 vCPUs (Intel Xeon).", "Our DFT code, PBEsol+U search for the lowest filling of the orbitals (18 atoms, 12 k-points, spin-polarised, light settings): 89 s on 4 vCPUs (Intel Xeon).", "Together these used 7.1 vCPU-hours."]}}